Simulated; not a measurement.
{"formula": "Rb2Ni2CoS4", "space_group": "Fmmm", "property": "electric field gradients and quadrupole couplings", "method": {"name": "r²SCAN", "program": "our DFT code", "known_error": "In our tests on 74 crystals, none a known magnet or with a U, 83 quadrupole couplings lay typically 10% from the measured ones, but small ones can be far off, and in four salts with nearly degenerate d orbitals Fe's Mössbauer splittings were mostly 1.6 to 3 times too large."}, "notes": ["The gradients are for atoms at rest. Vzz is the tensor's principal value of largest size. A coupling is the size of eQVzz/h, for the isotope's tabulated quadrupole moment Q (Stone, IAEA, INDC(NDS)-0833, 2021).", "The gradient at Ni is less sure than the known error says. In our repeats of gradients over 0.3 × 10²¹ V/m² that passed our other checks, our DFT code's and VASP's sizes differed by over a quarter at 17 of 48 sites of Ni and 12 of 44 of Ir, against 4% of all others.", "The gradients are those of the magnetic state, whose order, uneven filling of the orbitals or slight distortion can give a site a gradient or an asymmetry that the structure's symmetry forbids. Where it makes a site's atoms differ, the largest is given. An NQR line leaves out the hyperfine field of that order, which would split it.", "The remaining notes are on the crystal's structure and ground state.", "r²SCAN's large moments can open a gap in a chalcogenide or pnictide of Fe, Co or Ni that is really a metal, as FeSe is, though a real gap may also be over twice as wide.", "r²SCAN can choose the wrong magnetic order, or give one to a crystal that really has none."], "caution": "Some of these results are doubtful; see the notes after them.", "values": {"sites": {"Rb": {"Vzz_1e21_V_per_m2": -3.28, "asymmetry": 0.11, "isotope": "87Rb", "quadrupole_coupling_size_MHz": 10.6, "highest_NQR_line_MHz": 5.31}, "Ni": {"Vzz_1e21_V_per_m2": -12.0, "asymmetry": 0.48, "isotope": "61Ni", "quadrupole_coupling_size_MHz": 47.0, "highest_NQR_line_MHz": 24.4}, "Co": {"Vzz_1e21_V_per_m2": -12.1, "asymmetry": 0.57, "Vzz_axis": "along c", "isotope": "59Co", "quadrupole_coupling_size_MHz": 123, "highest_NQR_line_MHz": 25.5}, "S": {"Vzz_1e21_V_per_m2": 3.31, "asymmetry": 0.94, "isotope": "33S", "quadrupole_coupling_size_MHz": 5.56, "highest_NQR_line_MHz": 3.16}}}, "structure": {"cell": {"a": 5.857, "b": 9.853, "c": 13.945}, "sites": [["Rb", "8i", 0, 0, 0.3374], ["Ni", "8e", 0.25, 0.25, 0], ["Co", "4a", 0, 0, 0], ["S", "16m", 0, 0.1687, 0.1038]], "relaxed_in": "r²SCAN", "starting_structure": "a calculated one from the Open Quantum Materials Database"}, "ground_state": {"method": "r²SCAN", "program": "our DFT code", "energy_above_hull_meV_per_atom": 24, "magnetic_order": "ferromagnetic", "kind_of_order_is_decided_in_this_method": false}, "notes_on_the_results": {"notes": ["By Löwdin's projections, Co's d orbitals hold 7.80 electrons, and dxy + dx²−y² − (dxz + dyz)/2 − dz² is −0.28, with z along the axis of Vzz. These counts move charge from anions to cations, so they compare only between sites with like neighbours, and to about 0.03 electron. A positive imbalance makes Vzz more positive, but uneven p orbitals, which aren't counted, often outweigh it.", "Where the asymmetry is near 1, Vzz's sign and axis say little.", "The remaining notes are on the crystal's structure and ground state.", "The magnetic order is undecided, since the lowest states are too close to rank with confidence."]}, "run_times": {"this_property": ["Our DFT code, r²SCAN single point with electric field gradients (9 atoms, 192 k-points, spin-polarised): 65 s on 4 vCPUs (Intel Xeon).", "Our DFT code, r²SCAN single point (9 atoms, 192 k-points, spin-polarised): 82 s on 4 vCPUs (Intel Xeon).", "Together these used 9.8 vCPU-minutes."]}}